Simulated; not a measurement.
{"title": "Ga(CH₃)₃(g) + H* → Ga(CH₃)₂* + CH₄(g), at a surface N atom on H-covered InN(000-1)", "sort": "exchange with a surface group", "process": "epitaxy on InN from the vapour, or its doping, pretreatment or contamination", "equation": "Ga(CH₃)₃(g) + H* → Ga(CH₃)₂* + CH₄(g)", "surface": "H-covered InN(000-1): the face that ends in N. Three top atoms in four bear H. The site is a surface N atom. In the equation, * marks a group on the surface.", "molecules": ["trimethylgallium"], "series": [{"series": "exchange with a surface group, as the crystal changes (reaction: Ga(CH₃)₃(g) + H* → Ga(CH₃)₂* + CH₄(g); face: (000-1); cover of the other sites: H; at a surface N atom, with one top atom in four uncovered)", "what_changes": "the crystal", "here": "InN"}, {"series": "exchange with a surface group, as the face changes (reaction: Ga(CH₃)₃(g) + H* → Ga(CH₃)₂* + CH₄(g); crystal: InN; cover of the other sites: H)", "what_changes": "the face", "here": "(000-1), at a surface N atom, with one top atom in four uncovered"}, {"series": "exchange with a surface group, as the reaction changes (crystal: InN; face: (000-1); cover of the other sites: H; at a surface N atom, with one top atom in four uncovered)", "what_changes": "the reaction", "here": "Ga(CH₃)₃(g) + H* → Ga(CH₃)₂* + CH₄(g)"}], "method": {"slab": "The slab has 8 atomic layers, and was built at the bulk's r²SCAN+rVV10 lattice constants. Its lowest two layers are held, as is the underside's ending of H on three dangling bonds in four and NH₃ on the fourth. The top's reconstruction and cover were chosen, and weren't tested against others. For this record DFT relaxed all but the 45 held atoms of the slab's 126 (In₄₈N₅₁H₂₇), in a periodic cell of 12.25 by 12.25 Å at 120° (1.30 nm²) that is 27.5 Å high.", "dft": "Plane-wave PAW DFT in our DFT code, with a cutoff of 510 eV (around which the plane waves fade out), a 2×2 mesh of k-points shifted from Γ by 0.5 and 0.5 of a step, Gaussian smearing of 0.02 eV and a dipole correction. Each gas is one molecule in a box, at the same cutoff. Structures were converged on r²SCAN+rVV10's own forces, to 0.03 eV/Å unless a doubt says otherwise, by our optimiser, in which a learned potential only chooses the next point. Each energy is then a single point with a search for lower electronic states, magnetic ones included. The values in HSE06-D3(BJ), rev-vdW-DF2, RPBE and ωB97M-V are such single points on r²SCAN+rVV10's structures, and not those methods' own minima or saddles. RPBE has no dispersion term, so can put a state that dispersion binds, as it does a large adsorbed molecule, far too high.", "search": "Paths were searched with the potential PET-MAD (PET-MAD-S 1.6, learned from r²SCAN without spin), with D3(BJ) added. From 1 choice of reacting atoms it relaxed 112 poses with the bonds half made, tried to climb from 16 of them to saddles, and drove the bonds from 10 other starts, and found 25 paths, repeats included. 3 of the lowest paths were then tried in DFT. The record gives one that runs downhill from the gas if there is one, and otherwise the lowest, preferring those without side reactions. Each saddle has a negative curvature in DFT, and was followed down on both sides. A lower path, or another reaction altogether, may exist. Any barrier between the gas and the path's start wasn't searched for in DFT.", "zero_point_terms": "They are harmonic, from the vibrations of 18 atoms at and around the reacting bonds, with all the others held. Each is for r²SCAN+rVV10's own states, and needn't suit a method whose value is between others.", "warnings": "The optimiser's points go through the program's interface for dynamics, which can warn of a trajectory's energy whenever the search jumps to an unrelated structure. A real change of electronic state at a given structure shows against its single point, and is then listed as a doubt."}, "known_errors": ["This sort of step hasn't been checked against measurements. Where 17 of our saddles' energies from the gas were set against experiments, mostly for small molecules on silicon and metals, r²SCAN+rVV10 was off by 0.38 eV on average (70% of their mean size), and too low in 16. On the same structures the error was 0.30 eV (55%) in rev-vdW-DF2, 0.28 eV (51%) in RPBE.", "In 94 random steps of this kind, a second search with two to four times the tries found a path more than 0.1 eV lower, or one with no barrier, in 6, where barriers averaged 1.0 eV. Six slower ones hadn't ended, and neither search can find a mechanism that wasn't among its routes.", "On our structures, mostly of non-metals, VASP's single points repeated 133 of r²SCAN+rVV10's barriers to 0.008 eV on average (1% of their mean size), and 159 reaction energies to 0.012 eV (1%). A finer k-mesh moved such values by under 0.01 eV on average (under 1%), and by 0.17 eV at most.", "Energies are electronic ones, extrapolated to no smearing, with no zero-point, thermal or entropy terms and no spin–orbit coupling. They hold for this slab and coverage, and the slab's size wasn't varied for this case."], "reacting_bonds": {"site_and_mechanism": "the molecule's C atom bonds to the surface group's H atom, and the rest of the molecule stays on the surface", "bonds_to_form": ["C128–H125"], "bonds_to_break": ["Ga127–C128", "N6–H125"], "pairs_that_the_search_drew_together": ["Ga127–N6"]}, "outcome": "One saddle was found on the path.", "values": [{"quantity": "barrier", "definition": "The energy of the saddle less that of the path's start.", "eV": {"r²SCAN+rVV10": 1.59, "HSE06-D3(BJ)": 1.7, "rev-vdW-DF2": 1.45, "RPBE": 1.45, "ωB97M-V": 1.85}, "agreement": "The slab's 4 methods with dispersion span 0.40 eV, or 25% of r²SCAN+rVV10's value.", "zero_point_term_to_add_eV": {"r²SCAN+rVV10": -0.14}}, {"quantity": "saddle's energy from the gas", "definition": "The energy of the saddle less that of the reactants apart. It's negative where the saddle lies below the gas's level.", "eV": {"r²SCAN+rVV10": -0.28, "HSE06-D3(BJ)": -0.32, "rev-vdW-DF2": -0.11, "RPBE": 0.95, "ωB97M-V": -0.09}, "agreement": "The slab's 4 methods with dispersion agree on the sign, and span 0.23 eV, or 82% of r²SCAN+rVV10's value. RPBE, without dispersion, has the opposite sign to r²SCAN+rVV10.", "zero_point_term_to_add_eV": {"r²SCAN+rVV10": -0.08}}, {"quantity": "reverse barrier", "definition": "The energy of the saddle less that of the path's end.", "eV": {"r²SCAN+rVV10": 0.74, "HSE06-D3(BJ)": 0.77, "rev-vdW-DF2": 0.77, "RPBE": 1.03, "ωB97M-V": 0.88}, "agreement": "The slab's 4 methods with dispersion span 0.14 eV, or 19% of r²SCAN+rVV10's value.", "zero_point_term_to_add_eV": {"r²SCAN+rVV10": -0.12}}, {"quantity": "adsorption energy", "definition": "The energy of the path's start less that of the reactants apart. It's negative where the gas binds, before it reacts. Only places near the reacting sites were searched.", "eV": {"r²SCAN+rVV10": -1.87, "HSE06-D3(BJ)": -2.02, "rev-vdW-DF2": -1.56, "RPBE": -0.5, "ωB97M-V": -1.94}, "agreement": "The slab's 4 methods with dispersion agree on the sign, and span 0.46 eV, or 25% of r²SCAN+rVV10's value. RPBE, without dispersion, has the same sign as r²SCAN+rVV10.", "zero_point_term_to_add_eV": {"r²SCAN+rVV10": 0.06}}, {"quantity": "reaction energy", "definition": "The energy of the products apart less that of the reactants apart. It's negative where the step releases energy. The surface after was relaxed from this path's end, and may not be in its lowest form.", "eV": {"r²SCAN+rVV10": -0.81, "HSE06-D3(BJ)": -0.84, "rev-vdW-DF2": -0.71, "RPBE": -0.17, "ωB97M-V": -0.75}, "agreement": "The slab's 4 methods with dispersion agree on the sign, and span 0.13 eV, or 16% of r²SCAN+rVV10's value. RPBE, without dispersion, has the same sign as r²SCAN+rVV10.", "zero_point_term_to_add_eV": {"r²SCAN+rVV10": -0.01}}, {"quantity": "reaction energy to the lowest product found", "definition": "The same equation's energy, to the lowest product of a separate search over sites and conformers, which a learned potential proposed and DFT relaxed. No path to that product was calculated. This case's series take this value. In it N6 is bonded to Ga127, In17, In16 and In20; Ga127 is bonded to N6, C136 and C132.", "eV": {"r²SCAN+rVV10": -0.97, "HSE06-D3(BJ)": -1.02, "rev-vdW-DF2": -0.87, "RPBE": -0.33, "ωB97M-V": -0.93}, "agreement": "The slab's 4 methods with dispersion agree on the sign, and span 0.15 eV, or 15% of r²SCAN+rVV10's value. RPBE, without dispersion, has the same sign as r²SCAN+rVV10."}, {"quantity": "reaction energy before anything leaves", "definition": "The energy of the path's end less that of the reactants apart.", "eV": {"r²SCAN+rVV10": -1.01, "HSE06-D3(BJ)": -1.09, "rev-vdW-DF2": -0.88, "RPBE": -0.08, "ωB97M-V": -0.97}, "agreement": "The slab's 4 methods with dispersion agree on the sign, and span 0.21 eV, or 21% of r²SCAN+rVV10's value. RPBE, without dispersion, has the same sign as r²SCAN+rVV10.", "zero_point_term_to_add_eV": {"r²SCAN+rVV10": 0.04}}, {"quantity": "desorption energy of what leaves", "definition": "The energy of the products apart less that of the path's end. It includes the surface's relaxation afterwards, and no barrier to it was searched for.", "eV": {"r²SCAN+rVV10": 0.21, "HSE06-D3(BJ)": 0.24, "rev-vdW-DF2": 0.17, "RPBE": -0.1, "ωB97M-V": 0.22}, "agreement": "The slab's 4 methods with dispersion agree on the sign, and span 0.07 eV, or 33% of r²SCAN+rVV10's value. RPBE, without dispersion, has the opposite sign to r²SCAN+rVV10.", "zero_point_term_to_add_eV": {"r²SCAN+rVV10": -0.05}}], "rate_constants": {"about": "log₁₀ of rates in s⁻¹ over one saddle at one site, by harmonic transition-state theory. Each takes its method's energies, and r²SCAN+rVV10's quantum vibrations of the atoms that the zero-point terms cover, with those under 50 cm⁻¹ raised to that. The spread is that of the methods with dispersion. It isn't the whole error, since tunnelling, other paths, anharmonic motion and the other atoms' entropy are left out. None is given where a barrier is too low for the theory, or from a molecule that the method binds by under 3kT. They haven't been checked against measurements, and aren't rates of growth or etching.", "tables": [{"of": "From the gas over the saddle. It's for a free site and an ideal gas at 1 Torr, and holds while adsorbed molecules mostly desorb again. None is given where they would mostly fill the site.", "rates": [{"celsius": 400, "log10_per_second": {"r²SCAN+rVV10": 2.0, "HSE06-D3(BJ)": null, "rev-vdW-DF2": 0.8, "RPBE": -7.2, "ωB97M-V": 0.6}}, {"celsius": 550, "log10_per_second": {"r²SCAN+rVV10": 1.7, "HSE06-D3(BJ)": 1.9, "rev-vdW-DF2": 0.6, "RPBE": -5.8, "ωB97M-V": 0.5}, "spread_in_decades": 1.4}, {"celsius": 700, "log10_per_second": {"r²SCAN+rVV10": 1.4, "HSE06-D3(BJ)": 1.7, "rev-vdW-DF2": 0.6, "RPBE": -4.9, "ωB97M-V": 0.5}, "spread_in_decades": 1.2}]}, {"of": "From the path's start over the saddle. The molecule can desorb instead, so this doesn't rank gases by how readily they react.", "rates": [{"celsius": 400, "log10_per_second": {"r²SCAN+rVV10": 2.6, "HSE06-D3(BJ)": 1.8, "rev-vdW-DF2": 3.7, "RPBE": 3.7, "ωB97M-V": 0.6}, "spread_in_decades": 3.1}, {"celsius": 550, "log10_per_second": {"r²SCAN+rVV10": 4.6, "HSE06-D3(BJ)": 4.0, "rev-vdW-DF2": 5.5, "RPBE": 5.5, "ωB97M-V": 3.0}, "spread_in_decades": 2.5}, {"celsius": 700, "log10_per_second": {"r²SCAN+rVV10": 6.1, "HSE06-D3(BJ)": 5.5, "rev-vdW-DF2": 6.8, "RPBE": 6.8, "ωB97M-V": 4.7}, "spread_in_decades": 2.1}]}, {"of": "Backwards from the path's end over the saddle. The molecule can desorb instead, so this doesn't rank gases by how readily they react.", "rates": [{"celsius": 400, "log10_per_second": {"r²SCAN+rVV10": null, "HSE06-D3(BJ)": 6.4, "rev-vdW-DF2": null, "RPBE": null, "ωB97M-V": 5.5}}]}]}, "states": {"about": "All of these are r²SCAN+rVV10's, unless a key names another method. An atom's number is its place in the cell, and a bonded neighbour is any atom within about 1.3 times the sum of the covalent radii, which at a saddle can be a mere contact. Energies count from the surface before the step, with any arriving gas far away. An imaginary wavenumber is from DFT's curvature along a direction that the optimiser's model gave, so its size is a lower limit. Stiff vibrations are the harmonic ones above 1300 cm⁻¹, of the atoms around the reacting bonds alone. A slab's gap and edges are those of the whole thin slab at its k-points, surface states and underside included, so they aren't the material's own. Those points omit Γ, so they can overstate even the slab's gap, and serve only to compare states. Where a molecule has no bound empty level, its LUMO is a state of its box. The dipole is the whole cell's, and is positive where its positive end is on top.", "in_order": [{"state": "the surface before the step", "is": "a minimum", "lengths_Å": {"N6–H125": 1.02}, "stiff_vibrations_per_cm": [3434], "bonded_neighbours_Å": {"N6": "H125 1.02, In17 2.16, In16 2.17, In20 2.17", "H125": "N6 1.02"}, "bader_charges_e": {"N6": -1.41, "H125": 0.34}, "gap_eV": {"r²SCAN+rVV10": 1.37, "HSE06-D3(BJ)": 1.98}, "band_edges_from_the_vacuum_eV": {"r²SCAN+rVV10": {"highest_filled": -4.44, "lowest_empty": -3.08}, "HSE06-D3(BJ)": {"highest_filled": -4.82, "lowest_empty": -2.84}}, "dipole_e_Å": 0.2}, {"state": "the arriving gas", "is": "a molecule of GaC₃H₉", "lengths_Å": {"Ga127–C128": 1.96}, "bonded_neighbours_Å": {"Ga127": "C132 1.96, C128 1.96, C136 1.96", "C128": "H130 1.09, H131 1.09, H129 1.09, Ga127 1.96"}, "bader_charges_e": {"Ga127": 1.31, "C128": -0.41}, "homo_lumo_gap_eV": {"r²SCAN+rVV10": 5.45, "HSE06-D3(BJ)": 6.18}}, {"state": "the path's start", "is": "a minimum", "energy_eV": -1.87, "lengths_Å": {"C128–H125": 2.47, "Ga127–C128": 2.01, "N6–H125": 1.02, "Ga127–N6": 4.19}, "bonded_neighbours_Å": {"N6": "H125 1.02, In17 2.15, In16 2.15, In20 2.16", "H125": "N6 1.02", "Ga127": "C128 2.01, C136 2.01, C132 2.01, N1 2.04", "C128": "H130 1.09, H129 1.10, H131 1.10, Ga127 2.01"}, "bader_charges_e": {"N6": -1.43, "H125": 0.37, "Ga127": 1.4, "C128": -0.39, "sum over the atoms from the gas": -0.18}, "gap_eV": {"r²SCAN+rVV10": 1.33, "HSE06-D3(BJ)": 1.99}, "dipole_e_Å": -0.43, "other_bonds_since_the_reactants": "N1–Ga127 formed"}, {"state": "the saddle", "is": "a saddle", "energy_eV": -0.28, "lengths_Å": {"C128–H125": 1.34, "Ga127–C128": 2.44, "N6–H125": 1.42, "Ga127–N6": 3.61}, "angles_deg": {"Ga127–C128–H125": 79, "N6–H125–C128": 161}, "imaginary_wavenumber_per_cm": 1274, "bonded_neighbours_Å": {"N6": "In16 2.10, In17 2.11, In20 2.14", "H125": "C128 1.34", "Ga127": "N1 1.94, C132 1.98, C136 1.98, C128 2.44", "C128": "H129 1.09, H131 1.10, H130 1.10, H125 1.34, Ga127 2.44"}, "bader_charges_e": {"N6": -1.48, "H125": 0.36, "Ga127": 1.41, "C128": -0.38}, "gap_eV": {"r²SCAN+rVV10": 1.3, "HSE06-D3(BJ)": 1.95}, "dipole_e_Å": -0.06, "other_bonds_since_the_reactants": "N1–Ga127 formed"}, {"state": "the path's end", "is": "a minimum", "energy_eV": -1.01, "lengths_Å": {"C128–H125": 1.09, "Ga127–C128": 3.78, "N6–H125": 2.51, "Ga127–N6": 3.83}, "bonded_neighbours_Å": {"N6": "In16 2.08, In17 2.09, In20 2.11", "H125": "C128 1.09", "Ga127": "N1 1.87, C132 1.96, C136 1.97", "C128": "H131 1.09, H130 1.09, H129 1.09, H125 1.09"}, "bader_charges_e": {"N6": -1.49, "H125": 0.05, "Ga127": 1.38, "C128": -0.03}, "gap_eV": {"r²SCAN+rVV10": 1.26, "HSE06-D3(BJ)": 1.9}, "dipole_e_Å": 0.16, "other_bonds_since_the_reactants": "N1–Ga127 formed"}, {"state": "the surface after the step", "is": "a minimum", "lengths_Å": {"Ga127–N6": 3.76}, "bonded_neighbours_Å": {"N6": "In16 2.08, In17 2.09, In20 2.11", "Ga127": "N1 1.87, C132 1.96, C136 1.97"}, "bader_charges_e": {"N6": -1.5, "Ga127": 1.38}, "gap_eV": {"r²SCAN+rVV10": 1.26, "HSE06-D3(BJ)": 1.9}, "band_edges_from_the_vacuum_eV": {"r²SCAN+rVV10": {"highest_filled": -4.37, "lowest_empty": -3.11}, "HSE06-D3(BJ)": {"highest_filled": -4.78, "lowest_empty": -2.88}}, "dipole_e_Å": 0.17, "other_bonds_since_the_reactants": "N1–Ga127 formed"}, {"state": "the leaving gas", "is": "a molecule of CH₄", "lengths_Å": {"C128–H125": 1.09}, "bonded_neighbours_Å": {"H125": "C128 1.09", "C128": "H130 1.09, H129 1.09, H125 1.09, H131 1.09"}, "bader_charges_e": {"H125": 0.0, "C128": 0.02}, "homo_lumo_gap_eV": {"r²SCAN+rVV10": 9.73, "HSE06-D3(BJ)": 10.18}}]}, "structures": {"about": "Positions in Å of the reacting groups and the atoms that hold them, with the vacuum along +z. The slab is periodic in its plane, so two bonded atoms may be printed a cell apart. The minima and saddles are r²SCAN+rVV10's.", "the path's start": "N1 4.08 0.00 17.79; N6 4.09 3.55 17.63; In16 5.07 1.73 17.04; In17 2.04 3.54 16.99; In20 5.07 5.38 17.03; H125 4.07 3.54 18.65; Ga127 4.08 -0.01 19.83; C128 3.95 1.89 20.47; H129 3.06 2.42 20.10; H130 3.86 1.86 21.57; H131 4.83 2.50 20.26; C132 5.78 -0.85 20.48; H133 5.87 -1.92 20.25; H134 6.69 -0.34 20.12; H135 5.79 -0.77 21.57; C136 2.50 -1.07 20.47; H137 1.53 -0.61 20.26; H138 2.49 -2.10 20.10; H139 2.58 -1.13 21.56", "the saddle": "N1 4.09 0.08 17.76; N6 4.08 3.46 17.74; In16 5.11 1.81 16.93; In17 2.10 3.54 17.01; In20 5.02 5.28 17.14; H125 3.87 2.87 19.01; Ga127 4.07 0.41 19.67; C128 3.46 2.69 20.27; H129 2.41 2.98 20.22; H130 3.54 2.00 21.12; H131 4.03 3.56 20.60; C132 5.85 0.43 20.55; H133 5.79 -0.04 21.53; H134 6.61 -0.10 19.97; H135 6.19 1.45 20.70; C136 2.52 -0.46 20.56; H137 1.56 -0.07 20.20; H138 2.54 -1.54 20.38; H139 2.56 -0.30 21.64", "the path's end": "N1 4.08 0.02 17.76; N6 4.09 3.50 17.76; In16 5.08 1.84 17.01; In17 2.13 3.54 17.04; In20 5.01 5.29 17.12; H125 3.00 3.33 20.02; Ga127 4.03 0.16 19.63; C128 2.36 3.30 20.90; H129 1.31 3.22 20.61; H130 2.62 2.45 21.53; H131 2.50 4.22 21.47; C132 5.62 0.77 20.60; H133 5.51 0.59 21.67; H134 6.53 0.29 20.25; H135 5.73 1.85 20.45; C136 2.42 -0.44 20.59; H137 1.50 -0.03 20.16; H138 2.35 -1.53 20.53; H139 2.46 -0.16 21.64"}, "run_times": ["relaxations with the learned potential PET-MAD and D3(BJ) (126 atoms): 24 s on 8 vCPUs (Intel Xeon).", "search for the step's paths with the learned potential PET-MAD and D3(BJ), 2 runs (139 atoms): 833 to 3,105 s each on 16 vCPUs (AMD EPYC, Intel Xeon).", "r²SCAN+rVV10 relaxation in our DFT code, with the learned potential PET-MAD choosing the steps, 10 runs (126 to 139 atoms): 78 to 427 s each on 16 vCPUs (AMD EPYC, Intel Xeon).", "r²SCAN+rVV10 single point in our DFT code, with a search for lower electronic states, 13 runs (126 to 139 atoms): 166 to 522 s each on 16 vCPUs (AMD EPYC, AMD EPYC 9755, Intel Xeon, Intel Xeon 6975P-C).", "r²SCAN+rVV10 relaxation of a molecule in our DFT code, with the learned potential PET-MAD choosing the steps, 2 runs (5 to 13 atoms): 19 to 61 s each on 8 vCPUs (AMD EPYC, Intel Xeon).", "r²SCAN+rVV10 single point of a molecule in our DFT code, with a search for lower electronic states, 2 runs (5 to 13 atoms): 30 to 66 s each on 8 vCPUs (AMD EPYC, Intel Xeon).", "r²SCAN+rVV10 search for saddles and their ends in our DFT code, with the learned potential PET-MAD choosing the steps (139 atoms): 3,504 s on 16 vCPUs (Intel Xeon).", "search for the lowest product with the learned potential PET-MAD and D3(BJ), 2 runs (139 atoms): 286 to 444 s each on 16 vCPUs (Intel Xeon).", "rev-vdW-DF2 single point in our DFT code, with a search for lower electronic states, 2 runs (126 to 134 atoms): 90 to 204 s each on 16 vCPUs (AMD EPYC, Intel Xeon).", "RPBE single point in our DFT code, with a search for lower electronic states, 2 runs (126 to 134 atoms): 94 to 105 s each on 16 vCPUs (AMD EPYC).", "HSE06-D3(BJ) single point in our DFT code, with a search for lower electronic states, 2 runs (126 to 134 atoms): 30 to 34 s each on one H100.", "ωB97M-V single point in our DFT code, with a search for lower electronic states, 2 runs (126 to 134 atoms): 71 to 74 s each on one H100.", "rev-vdW-DF2 single point of a molecule in our DFT code, with a search for lower electronic states, 2 runs (5 to 13 atoms): 11 to 15 s each on 8 vCPUs (AMD EPYC, AMD EPYC 9755).", "RPBE single point of a molecule in our DFT code, with a search for lower electronic states, 2 runs (5 to 13 atoms): 10 to 14 s each on 8 vCPUs (AMD EPYC, AMD EPYC 9755).", "HSE06-D3(BJ) single point of a molecule in our DFT code, with a search for lower electronic states, 2 runs (5 to 13 atoms): 15 to 25 s each on 8 vCPUs (AMD EPYC, AMD EPYC 9755).", "ωB97M-V single point of a molecule in our DFT code, with a search for lower electronic states, 2 runs (5 to 13 atoms): 55 to 77 s each on 8 vCPUs (AMD EPYC, AMD EPYC 9755).", "rev-vdW-DF2 single points on 4 structures in our DFT code, with a search for lower electronic states (139 atoms): 533 s on 16 vCPUs (AMD EPYC).", "RPBE single points on 4 structures in our DFT code, with a search for lower electronic states (139 atoms): 389 s on 16 vCPUs (AMD EPYC).", "HSE06-D3(BJ) single points on 4 structures in our DFT code, with a search for lower electronic states (139 atoms): 141 s on one H100.", "ωB97M-V single points on 4 structures in our DFT code, with a search for lower electronic states (139 atoms): 317 s on one H100.", "r²SCAN+rVV10 force constants by finite differences in our DFT code, 5 runs (126 to 139 atoms): 1,072 to 3,153 s each on 16 vCPUs (AMD EPYC, Intel Xeon).", "r²SCAN+rVV10 force constants by finite differences in our DFT code, 2 runs (5 to 13 atoms): 90 to 217 s each on 8 vCPUs (AMD EPYC, AMD EPYC 9755)."]}